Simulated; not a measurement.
{"formula": "DyCr2Si2", "space_group": "I4/mmm", "property": "magnetic moments under pressure", "method": {"name": "r²SCAN, from cells of slightly less and more volume with the shape and atoms relaxed, at 0 K", "program": "our DFT code", "known_error": "In our tests of r²SCAN on three strongly magnetic metals, the net moment's fall with pressure was within 12% of the measured one in two of them, but three times too small in YFe₂, and in 29 crystals whose d ln m/d ln V was 1 or more, another meta-GGA found no magnetic order in half, and typically differed by a factor of two in the rest; none of those tests used our PAW files with 4f in the core."}, "notes": ["r²SCAN can give V, Cr or Mn moments that are too large, or that the real metal lacks, and may then make it far too soft. In one test, on ten metals in which a third or more of the atoms were of those elements and had at least 1 μB, three bulk moduli were 24 to 43% below the measured ones, and the rest within 18%.", "The remaining notes are on the crystal's structure and ground state.", "Dy is calculated as trivalent, with its 4f electrons held in the core, so their moment and levels are left out. Its PAW file is pslibrary's, regenerated with an added f projector that was set by agreement with VASP.", "r²SCAN can give a metal moments that are too large, or that the real one lacks, and can choose the wrong order.", "r²SCAN's large moments on Cr made several metals' volumes over 5% too large in our tests."], "structure": {"cell": {"a": 3.971, "c": 10.689}, "sites": [["Dy", "2a", 0, 0, 0], ["Cr", "4d", 0, 0.5, 0.25], ["Si", "4e", 0, 0, 0.3888]], "relaxed_in": "r²SCAN", "starting_structure": "a calculated one from the Materials Project"}, "values": {"log_moment_slope_with_log_volume": 1.09, "hydrostatic_bulk_modulus_GPa": 102}, "ground_state": {"method": "r²SCAN", "program": "our DFT code", "energy_above_hull_meV_per_atom": 0, "magnetic_order_without_4f_moments": "antiferromagnetic"}, "notes_on_the_results": {"notes": ["With 2% less and more volume (steps of 0.02 in ln V), and the shape and atoms relaxed, in the same magnetic order, the pressure changes by +2.13 and −1.96 GPa, which is a bulk modulus of 102 GPa. Each 1% of volume changes a by 0.37% and c by 0.27%.", "The integral of the spin density's size, which is 1.41 μB per atom, changes by −2.24% when squeezed and by +2.13% when stretched, so d ln m/d ln V is 1.09."]}, "run_times": {"this_property": ["Our DFT code, r²SCAN relaxation in a fixed cell, 5 runs (5 atoms, 972 k-points, spin-polarised): from 13 s (2 steps) to 34 s (3 steps) on 16 vCPUs (Intel Xeon), summing to 1.8 min."]}}